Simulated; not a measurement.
{"formula": "Y2ZnS4", "space_group": "Pnma", "property": "point defect", "of": {"defect": "interstitial H"}, "method": {"name": "DD-RSH-CAM supercell at one k-point, with the atoms held where r²SCAN left them after a search in PBEsol, and corrected for its size", "program": "VASP 6.6.1, with our DFT code for the band gap and the permittivities, and pydefect 0.10.1 for the correction", "known_error": "Hydrogen's levels were 0.13 eV from measured ones on average in eight semiconductors, though in wide gaps it came out deep where a shallow state is also seen."}, "notes": ["Charges from +1 to −1 were calculated, in a supercell of 56 atoms whose images lie 10.1 Å apart. There, at one mean-value k-point, away from Γ, VASP relaxed eleven defect structures with PBEsol, and then, with r²SCAN, the best at each charge that the defect held. A relaxation stops, often at its first step in the second functional, once it is predicted to gain under 4 meV more in the first or 8 meV in the second, and that gain is counted. One that runs out of steps may have up to 50 meV left. The size correction (after Kumagai and Oba) uses a static permittivity of 11.8 to 14.0 by axis.", "Only its likeliest places were calculated, so a lower one may have been missed. Only the nearest neighbours are listed, so longer bonds may be left out.", "The remaining notes are on the crystal's structure and ground state.", "The gap in r²SCAN is typically 20 to 30% too narrow, by our tests."], "caution": "Some of these results are doubtful; see the notes after them.", "structure": {"cell": {"a": 13.518, "b": 7.892, "c": 6.306}, "sites": [["Y", "4a", 0, 0, 0], ["Y", "4c", 0.2336, 0.25, 0.4947], ["Zn", "4c", 0.4081, 0.25, 0.912], ["S", "4c", 0.0687, 0.25, 0.7414], ["S", "4c", 0.4096, 0.25, 0.2738], ["S", "8d", 0.1679, 0.5158, 0.2463]], "relaxed_in": "r²SCAN", "starting_structure": "a calculated one from the Materials Project"}, "values": {"host_band_gap_eV": 3.97, "stable_charges": null, "transition_levels": [{"charges": "+1/-1", "above_valence_band_eV": null, "below_conduction_band_eV": null}]}, "ground_state": {"method": "r²SCAN", "program": "our DFT code", "energy_above_hull_meV_per_atom": 17, "magnetic_order": "none"}, "notes_on_the_results": {"notes": ["VASP then ran DD-RSH-CAM on two of the defect's structures and on the perfect cell, with the atoms held. Those are the states that were stable in r²SCAN or might become so, and the hybrid hasn't tested any other charge. The valence-band top is the perfect cell's highest level, moved by r²SCAN's step from its k-point to the true top, and the gap of 4.0 eV is DD-RSH-CAM's by our DFT code. DD-RSH-CAM's share of exact exchange falls from 100% at short range to 18% at long range, which is the inverse of the crystal's electronic permittivity, and is half way between at 0.4 Å.", "As the Fermi level rises through the gap, the defect's charge seems to go from +1 to −1. (+1/−1) isn't settled: at a charge of 0, the search for a trapped electron found only one that has at most a quarter of its orbital on any one atom, and whose depth this method can't give. Whatever that state's energy, the charges +1 and −1 cross 2.53 eV above the valence-band top and 1.44 eV below the conduction-band bottom, so the donor level is at least that deep. The charge of −1 may not be stable at all, since the state at a charge of 0 may lie lower.", "Counting from the valence-band top, the study from r²SCAN's energies, in HSE06's gap of 3.4 eV, has (+1/−1) unsettled at 2.06 eV.", "At a charge of +1, it has 1 S at 1.34 Å. At a charge of −1, it has 3 Y at 2.25 to 2.33 Å and 3 S at 2.73 Å.", "The remaining notes are on the crystal's structure and ground state.", "Learned potentials relaxed some other structures of this formula and put them higher, and DFT didn't calculate them, so one may still be lower."]}, "run_times": {"this_property": ["Our DFT code, r²SCAN DFPT permittivity and Born charges with their ground state (28 atoms, 24 k-points, further k-points of its own for the field's response): 3.4 min on 16 vCPUs (AMD EPYC).", "Our DFT code, RPA@r²SCAN dielectric matrix at one q-point with its ground state (28 atoms, 2 k-points, 2,806 empty bands, 100 eV screening cutoff): 2.6 min on 16 vCPUs (AMD EPYC).", "Our DFT code, DD-RSH-CAM single point (28 atoms, 18 k-points): 2.6 min on 32 vCPUs (Intel Xeon).", "Our DFT code, r²SCAN single point (28 atoms, 18 k-points): 12 s on 4 vCPUs (AMD EPYC 9R45).", "Our DFT code, HSE06 single point (28 atoms, 18 k-points): 1.9 min on 32 vCPUs (AMD EPYC).", "Our DFT code, r²SCAN single point with band energies (28 atoms, 32 k-points, bands at 4 k-points): 35 s on 4 vCPUs (Intel Xeon 6975P-C).", "Our DFT code, r²SCAN DFPT Γ-point phonons, permittivity and Born charges with their ground state (28 atoms, 24 k-points, further k-points of its own for the field's response): 6.5 min on 16 vCPUs (AMD EPYC).", "pydefect, finite-size charge corrections, 17 runs: 2 to 3 s each on 4 vCPUs, summing to 38 s.", "Its runs, timed or not, include those on the perfect crystal, and the semilocal search for the defect's structures."]}}